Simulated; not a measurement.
{"formula": "MnSbO", "space_group": "P4/nmm", "property": "Mössbauer parameters", "of": {"nucleus": "121Sb"}, "method": {"name": "r²SCAN+rVV10", "program": "dft", "known_error": "In our tests its isomer shifts missed 16 measured ones by 0.5 mm/s on average, and its quadrupole couplings missed 83 measured ones of various elements, three of them Sb's, by 10% in the median."}, "notes": ["The parameters are for atoms at rest. Velocities are for the γ ray of 37.13 keV. The coupling is eQVzz, for the ground level's tabulated quadrupole moment Q of −543 mb (Stone, IAEA, INDC(NDS)-0833, 2021).", "The hyperfine field rests on the calculated magnetic order, leaves out its orbital and dipolar parts, and isn't given as a value. At Sb in Pd₂MnSb it was 15% too large (Phys. Rev. C 13, OSTI 7362589).", "The isomer shift is against InSb, from the density at the nucleus by a straight line that is fitted to the measured shifts of 16 sites. In our tests that line put InSb itself at +0.47 mm/s, and not at zero. How well it ranks similar crystals hasn't been tested.", "Spin–orbit coupling is left out, which can move the gradients at and beside Sb. In our tests it moved some heavy elements' by next to nothing, and Bi's in Bi₂Se₃ by over half.", "The gradients are those of the magnetic state, whose order, uneven filling of the orbitals or slight distortion can give a site a gradient or an asymmetry that the structure's symmetry forbids.", "The remaining notes are on the crystal's structure and ground state.", "Without a U, r²SCAN+rVV10 can turn an insulating oxide or halide with moments into a metal.", "r²SCAN+rVV10 can give a metal moments that are too large, or that the real one lacks, and can choose the wrong order.", "r²SCAN's large moments on Mn made several metals' volumes over 5% too large in our tests."], "caution": "The crystal's structure or ground state is in some doubt; see the notes after the results.", "structure": {"origin_choice": 2, "cell": {"a": 3.969, "c": 7.384}, "sites": [["Mn", "2c", 0.25, 0.25, 0.0497], ["Sb", "2c", 0.25, 0.25, 0.4343], ["O", "2a", 0.75, 0.25, 0]], "relaxed_in": "r²SCAN+rVV10", "starting_structure": "a calculated one, made by putting other elements into a structure from the Materials Project or the Crystallography Open Database and relaxing it with the learned potential PET-OMat"}, "values": {"sites": {"Sb": {"isomer_shift_mm_per_s": -1.65, "quadrupole_coupling_mm_per_s": 11.88, "Vzz_1e21_V_per_m2": -27.1, "asymmetry": 0.06, "Vzz_axis": "along c (towards a neighbouring Mn)", "contact_hyperfine_field_T": null}}}, "ground_state": {"method": "r²SCAN+rVV10", "program": "dft", "energy_above_hull_meV_per_atom": 142, "magnetic_order": "antiferromagnetic"}, "notes_on_the_results": {"notes": ["At Sb the calculation gives a contact hyperfine field of size 34.5 T.", "By Löwdin's projections, Sb's valence shell holds 1.75 s and 3.36 p electrons, of which the p orbital along the axis of Vzz holds 1.37 electrons, and the two across it 0.99 each on average. These counts move charge from anions to cations, so they compare only between sites with like neighbours, and to about 0.03 electron. In our tests such counts followed large changes of a gradient, but not always those of about 10%. In a few test crystals an s electron was worth about −19 mm/s of shift, and a p electron +1.", "The remaining notes are on the crystal's structure and ground state.", "The crystal's relaxation moved far from the starting structure.", "The crystal's relaxation began in space group Pmn2_1 with 6 atoms in the primitive cell, and ended within 0.03 Å of the higher symmetry of space group P4/nmm.", "The crystal's strongest bonds, judged by their lengths, formed layers before its relaxation, and now form a three-dimensional network."]}, "run_times": {"this_property": ["r²SCAN+rVV10 single point with electric field gradients, 2 runs (12 atoms, spin-polarised): 57 s (420 k-points) and 88 s (792 k-points) on 16 vCPUs (AMD EPYC).", "r²SCAN+rVV10 single point (12 atoms, 420 k-points, spin-polarised): 67 s on 16 vCPUs (AMD EPYC).", "Together these used 57 vCPU-minutes."]}}